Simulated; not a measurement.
{"what": "The passage of one Cu atom through monolayer 1T-HfSe₂ with one Se vacancy in the upper face.", "series": ["Metals through monolayer 1T-HfSe₂ with one Se vacancy in the upper face (the metal changes)", "Cu through openings in monolayer 1T-HfSe₂ (the opening changes)", "Cu through sheets with one chalcogen vacancy in the upper face (the sheet changes)"], "method": "Plane-wave PAW DFT in our DFT code, with a smooth cutoff about 450 eV, Gaussian smearing of 0.01 eV, a dipole correction and a search for lower electronic states at each minimum and top. Structures, and every value that names no other method, are from r²SCAN+rVV10 on Γ alone, at its own lattice constant. The values of HSE06+rVV10, rev-vdW-DF2, RPBE are single points at those structures, and not their own minima or saddles. HSE06's rVV10 has our DFT code's own fitted damping. RPBE has no dispersion. Each value under energies includes the change that r²SCAN+rVV10 gave on a Γ-centred 3×3 k-mesh. The periodic cell is neutral, with one guest, and the sheet free-standing, with no substrate, metal film or field. Energies are static, with no zero-point or thermal terms, and with collinear spin and no spin–orbit coupling.", "search": "The learned potential PET-MAD-S 1.6 proposed the structures: it dropped the atom on up to ten spots of each face (or of one, where they're alike) and put it at 16 random places in the sheet, all within 2.8 Å of the defect's middle, and relaxed 15 ways through, of which 1 had its minima relaxed in DFT. The minima and tops given here were then relaxed in r²SCAN+rVV10, with every atom free and the cell fixed, the tops by a climbing elastic band. The atom was also dropped into the widest channel in r²SCAN+rVV10 itself. The path is the lowest over all those hops, which may be joined through copies by symmetry. Hops that looked far lower than the highest weren't climbed. No path was tried on which the atom stays behind in place of one of the sheet's, so a lower route may exist.", "lab_check": "The barriers are unchecked, as we found no measured one for a metal's passage through a known opening. Against related measurements, mostly on supported sheets or bulk crystals, r²SCAN+rVV10 missed two of our marks. Taking a top under the free atom's energy plus 0.3 eV as passable, it gave 4 of 5 reported outcomes (3 of them inferred with DFT's help), but not the only one that was blocked, Au at bilayer silica. For K on graphene it gave a binding 46% (0.46 eV) stronger, and a height just over 7% lower, than those on graphite, against marks of 25% and 7%. It met our marks on 6 bond lengths in graphene's holes (1.2% off on average; 4 are EXAFS fits of N-doped carbon powders) and on adatoms' sites and magnetism (5 of 6 right, but not Co's site).", "known_errors": "The search can miss a lower path or minimum. A second one, with other random starts and twice the effort, moved 5 of 58 random cases' barriers by over 0.1 eV: one down by 0.4 eV (53%), and four up by 8 to 14%. Another learned potential led DFT to a barrier over 0.1 eV lower in 2 of 27 (by 4 to 5%), and to such a deeper minimum in 1 of 28 (by 7% of its binding). Cells about twice as large moved 10 barriers by 0.05 eV on average (1.5% of their mean, but 45% of the smallest), and their binding energies by up to 7%, though the cases that depend most on the k-mesh weren't among them. In 4 cases VASP, on the same structures, differed by up to 0.02 eV in the barrier (at most 8%) and up to 0.13 eV in the binding energy (29% of that one).", "definitions": "A minimum counts if the guest has pulled none of the sheet's atoms from its place and lies within 3.6 Å of the defect's axis, or else only where no other was found. A landing is the lowest such one that an atom dropped from that side relaxed into, which can lie within the sheet, or at which the proposed paths stopped at over 2.1 Å from the middle on that side, if the way from there has the same top. A barrier is the path's top over that landing, so it leaves out the energy to get away again afterwards. The binding energy is the free atom's and the empty sheet's, less that of the deepest minimum that counts, which needn't lie on the path. A height is over the sheet's middle plane, as that lies about the atom. The solid metal is fcc Cu.", "empty_sheet": {"cell": "Hf16Se31", "unstrained_lattice_constant_A": 3.755, "faces_are_alike": false, "widest_straight_channel_radius_to_the_nuclei_A": 2.09, "cell_moment_muB": {"r²SCAN+rVV10": 0.0, "HSE06+rVV10": 0.0, "rev-vdW-DF2": 0.0, "RPBE": 0.0}, "highest_filled_and_lowest_empty_level_from_the_upper_vacuum_eV": {"r²SCAN+rVV10": [-4.99, -4.84], "HSE06+rVV10": [-5.04, -4.71]}, "about": "This is the lowest form that was found from starts near the plain cut. One whose atoms have hopped to other sites could be lower.", "largest_move_as_the_opening_relaxed_A": 0.43}, "free_atom_moment_muB": {"r²SCAN+rVV10": 1.0, "HSE06+rVV10": 1.0, "rev-vdW-DF2": 1.0, "RPBE": 1.0}, "energies": {"barrier_from_above_eV": {"r²SCAN+rVV10": 0.99, "HSE06+rVV10": 1.16, "rev-vdW-DF2": 1.04, "RPBE": 1.26}, "barrier_from_below_eV": {"r²SCAN+rVV10": 0.48, "HSE06+rVV10": 0.42, "rev-vdW-DF2": 0.37, "RPBE": 0.55}, "binding_energy_eV": {"r²SCAN+rVV10": 3.71, "HSE06+rVV10": 3.32, "rev-vdW-DF2": 3.31, "RPBE": 2.75}, "top_over_the_free_atom_eV": {"r²SCAN+rVV10": -2.72, "HSE06+rVV10": -2.17, "rev-vdW-DF2": -2.27, "RPBE": -1.49}, "deepest_minimum_over_the_solid_metal_eV": {"r²SCAN+rVV10": 0.43}, "top_over_the_solid_metal_eV": {"r²SCAN+rVV10": 1.41}, "deepest_minimum_over_an_adatom_on_the_perfect_sheet_eV": {"r²SCAN+rVV10": -0.84, "HSE06+rVV10": -0.89, "rev-vdW-DF2": -0.78, "RPBE": -0.76}, "top_over_an_adatom_on_the_perfect_sheet_eV": {"r²SCAN+rVV10": 0.15, "HSE06+rVV10": 0.26, "rev-vdW-DF2": 0.26, "RPBE": 0.49}}, "agreement": {"barrier_from_above": "The 4 functionals span 0.27 eV (27% of r²SCAN+rVV10's value), and agree on the sign.", "binding_energy": "The 4 functionals span 0.96 eV (26% of r²SCAN+rVV10's value), and agree on the sign.", "top_over_the_free_atom": "The 4 functionals span 1.23 eV (45% of r²SCAN+rVV10's value), and agree on the sign."}, "rates": {"about": "log₁₀ of the passages a second of an atom at the upper landing, by Arrhenius's law with an assumed, and not calculated, attempt frequency of 10¹³ per second. It leaves out getting away on the far side, and the atom's leaving by easier ways.", "at_100_C": {"r²SCAN+rVV10": -0.4, "HSE06+rVV10": -2.7, "rev-vdW-DF2": -1.0, "RPBE": -4.0, "spread_in_decades": 3.6}, "at_400_C": {"r²SCAN+rVV10": 5.6, "HSE06+rVV10": 4.3, "rev-vdW-DF2": 5.2, "RPBE": 3.6, "spread_in_decades": 2.0}}, "landing_from_above": {"height_A": 1.47, "nearest_neighbours_A": {"Hf": [2.75, 2.75, 2.76]}, "guest_hirshfeld_moment_muB": 0.01, "guest_bader_charge_e": -0.43, "largest_move_of_a_sheet_atom_A": 0.26, "cell_moment_muB": {"r²SCAN+rVV10": 1.0, "HSE06+rVV10": 1.0, "rev-vdW-DF2": 1.0, "RPBE": 1.0}, "about_the_moments": "On the finer k-mesh r²SCAN+rVV10 gives the cell 0.78 μB, so these moments, and the splitting of any levels, come partly from the coarser one.", "highest_filled_and_lowest_empty_level_from_the_upper_vacuum_eV": {"r²SCAN+rVV10": [-4.95, -4.83], "HSE06+rVV10": [-4.99, -4.7]}}, "landing_from_below": {"height_A": -0.97, "nearest_neighbours_A": {"Se": [2.38, 2.38, 2.38], "Hf": [2.58, 2.58, 2.58]}, "guest_hirshfeld_moment_muB": 0.0, "guest_bader_charge_e": -0.35, "largest_move_of_a_sheet_atom_A": 0.29, "cell_moment_muB": {"r²SCAN+rVV10": 1.0, "HSE06+rVV10": 1.0, "rev-vdW-DF2": 1.0, "RPBE": 1.0}, "about_the_moments": "On the finer k-mesh r²SCAN+rVV10 gives the cell 0.76 μB, so these moments, and the splitting of any levels, come partly from the coarser one.", "highest_filled_and_lowest_empty_level_from_the_upper_vacuum_eV": {"r²SCAN+rVV10": [-4.97, -4.89], "HSE06+rVV10": [-5.04, -4.81]}}, "top_of_the_path": {"height_A": 0.16, "nearest_neighbours_A": {"Hf": [2.51, 2.51, 2.52], "Se": [2.7, 2.7, 2.7]}, "guest_hirshfeld_moment_muB": 0.0, "guest_bader_charge_e": -0.45, "largest_move_of_a_sheet_atom_A": 0.08, "cell_moment_muB": {"r²SCAN+rVV10": 1.0, "HSE06+rVV10": 1.0, "rev-vdW-DF2": 1.0, "RPBE": 1.0}, "about_the_moments": "On the finer k-mesh r²SCAN+rVV10 gives the cell 0.78 μB, so these moments, and the splitting of any levels, come partly from the coarser one.", "highest_filled_and_lowest_empty_level_from_the_upper_vacuum_eV": {"r²SCAN+rVV10": [-5.14, -5.0], "HSE06+rVV10": [-5.19, -4.89]}, "energy_of_bending_the_sheet_alone_eV": 0.21}, "path": {"about": "From above to below, in r²SCAN+rVV10, without the finer mesh. Energies count from the landing from above, and the images' include the smearing's entropy.", "steps": [{"minimum_eV": 0.0, "height_A": 1.47, "nearest_neighbours_A": {"Hf": [2.75, 2.75, 2.76]}}, {"hop": "climbed", "top_eV": 1.0, "images_height_A": [1.47, 0.87, 0.16, -0.46, -0.97], "images_eV": [0.0, 0.5, 1.0, 0.76, 0.64], "images_cell_moment_muB": [1.0, 1.0, 1.0, 1.0, 1.0]}, {"minimum_eV": 0.64, "height_A": -0.97, "nearest_neighbours_A": {"Se": [2.38, 2.38, 2.38], "Hf": [2.58, 2.58, 2.58]}}], "crosses_this_far_from_the_axis_A": 0.0}, "structures": {"about": "Cartesian positions in Å, from r²SCAN+rVV10, of the guest and of 24 of the sheet's atoms about its way.", "cell": [[15.019, 0.0, 0.0], [-7.51, 13.007, 0.0], [0.0, 0.0, 17.0]], "empty": ["Hf -2.17 1.26 -0.26", "Se -1.81 -1.05 -1.49", "Se -1.87 3.17 1.50", "Se -3.93 2.27 -1.70", "Hf 0.00 -2.51 -0.26", "Se 1.81 -3.20 1.50", "Se 0.00 -4.53 -1.70", "Hf 2.18 1.26 -0.26", "Se 3.68 0.04 1.50", "Se 1.81 -1.05 -1.49", "Hf 0.00 4.35 0.00", "Se 1.87 3.17 1.50", "Se 0.00 2.10 -1.49", "Se -1.89 5.42 -1.53", "Hf 3.77 -2.18 0.00", "Se 3.75 -4.35 -1.53", "Se 5.64 -1.08 -1.53", "Se 3.93 2.27 -1.70", "Se 1.89 5.42 -1.53", "Se -3.68 0.04 1.50", "Se -5.64 -1.08 -1.53", "Hf -3.77 -2.18 0.00", "Se -1.81 -3.20 1.50", "Se -3.75 -4.35 -1.53"], "landing_from_above": ["Cu 0.00 0.00 1.35", "Hf -1.96 1.13 -0.23", "Se -1.90 -1.10 -1.67", "Se -1.82 3.14 1.51", "Se -3.85 2.22 -1.60", "Hf 0.00 -2.26 -0.23", "Se 1.81 -3.15 1.51", "Se 0.00 -4.45 -1.60", "Hf 1.96 1.13 -0.23", "Se 3.63 0.01 1.51", "Se 1.90 -1.10 -1.66", "Hf 0.00 4.34 -0.04", "Se 1.82 3.14 1.51", "Se 0.00 2.20 -1.66", "Se -1.91 5.42 -1.53", "Hf 3.76 -2.17 -0.04", "Se 3.74 -4.36 -1.53", "Se 5.65 -1.06 -1.53", "Se 3.85 2.22 -1.61", "Se 1.91 5.42 -1.54", "Se -3.63 0.01 1.51", "Se -5.65 -1.06 -1.53", "Hf -3.76 -2.17 -0.04", "Se -1.81 -3.15 1.51", "Se -3.74 -4.37 -1.53"], "landing_from_below": ["Cu 0.01 0.00 -1.07", "Hf -2.08 1.20 -0.14", "Se -1.99 -1.15 -1.68", "Se -1.85 3.18 1.53", "Se -3.85 2.22 -1.63", "Hf -0.01 -2.40 -0.13", "Se 1.83 -3.20 1.53", "Se 0.00 -4.46 -1.63", "Hf 2.08 1.21 -0.13", "Se 3.68 0.01 1.53", "Se 1.99 -1.15 -1.70", "Hf 0.00 4.36 -0.05", "Se 1.85 3.18 1.54", "Se 0.00 2.29 -1.68", "Se -1.91 5.43 -1.55", "Hf 3.77 -2.18 -0.06", "Se 3.75 -4.38 -1.54", "Se 5.67 -1.06 -1.54", "Se 3.86 2.23 -1.63", "Se 1.92 5.44 -1.53", "Se -3.68 0.02 1.53", "Se -5.66 -1.06 -1.55", "Hf -3.78 -2.18 -0.05", "Se -1.83 -3.19 1.54", "Se -3.75 -4.38 -1.53"], "top_of_the_path": ["Cu 0.00 0.00 0.09", "Hf -2.16 1.25 -0.18", "Se -1.86 -1.07 -1.54", "Se -1.87 3.21 1.53", "Se -3.94 2.28 -1.66", "Hf 0.00 -2.50 -0.18", "Se 1.84 -3.22 1.53", "Se 0.00 -4.55 -1.66", "Hf 2.16 1.25 -0.18", "Se 3.71 0.02 1.53", "Se 1.86 -1.07 -1.54", "Hf 0.00 4.35 -0.02", "Se 1.87 3.21 1.53", "Se 0.00 2.14 -1.55", "Se -1.90 5.42 -1.54", "Hf 3.77 -2.17 -0.02", "Se 3.74 -4.35 -1.54", "Se 5.64 -1.06 -1.54", "Se 3.94 2.28 -1.66", "Se 1.90 5.42 -1.54", "Se -3.71 0.02 1.53", "Se -5.64 -1.06 -1.54", "Hf -3.77 -2.17 -0.02", "Se -1.84 -3.22 1.53", "Se -3.74 -4.35 -1.54"]}, "run_times": ["relaxation with r²SCAN+rVV10 in our DFT code (3 atoms): 8 s on 8 vCPUs (AMD EPYC).", "starting structures, relaxed by the learned potential PET-MAD-S 1.6 (47 atoms): 27 s on 4 vCPUs (AMD EPYC).", "r²SCAN+rVV10 relaxations in our DFT code, with searches for lower electronic states, 22 runs (47 to 48 atoms): 64 to 496 s each on 16 vCPUs (AMD EPYC).", "a search for resting places and paths, by the learned potential PET-MAD-S 1.6 (48 atoms): 418 s on 8 vCPUs (AMD EPYC).", "r²SCAN+rVV10 climbing elastic band in our DFT code, with a search for lower electronic states at its top (48 atoms): 316 s on 16 vCPUs (AMD EPYC).", "single points in our DFT code, with searches for lower electronic states, by r²SCAN+rVV10, rev-vdW-DF2, RPBE, 5 runs (1 to 48 atoms): 31 to 522 s each on 16 vCPUs (AMD EPYC).", "HSE06+rVV10 single point in our DFT code, started from r²SCAN+rVV10's, with searches for lower electronic states, 5 runs (1 to 48 atoms): 22 to 49 s each on one H200.", "single points in our DFT code, with searches for lower electronic states, by r²SCAN+rVV10 (47 atoms): 119 s on 16 vCPUs (AMD EPYC).", "r²SCAN+rVV10 relaxation of the solid metal in our DFT code (1 atoms): 8 s on 8 vCPUs (AMD EPYC)."]}